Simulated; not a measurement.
{"formula": "Ca8Al2Si", "space_group": "Immm", "property": "Bader charges", "method": {"name": "r²SCAN, with Bader's analysis of the density", "program": "our DFT code", "known_error": "In our tests on over 100 crystals, our DFT code's and VASP's mean charges of an element differed by 0.01 e in the median, and by about 0.3 e at most, in perchlorates, where our DFT code's match a calculation with all the electrons."}, "notes": ["Sites are numbered by element in the order of the structure's list, and are given only where an element's atoms differ by 0.05 e or more.", "A Bader charge is not an oxidation state: in a salt it's usually smaller, and in an alloy it also counts how the atoms share the space.", "Our own script averages the atoms' charges, and gives any maximum of the density on a bond between two like atoms of a non-metal or metalloid to those atoms.", "Electrons between the atoms, as in an electride, count as an atom's unless the density has a maximum there."], "caution": "The crystal's structure or ground state is in some doubt; see the notes after the results.", "values": {"mean_charges_e": {"Ca": 1.17, "Al": -3.15, "Si": -3.05}, "charges_of_unlike_sites_e": {"Ca1": 1.2, "Ca2": 1.09, "Ca3": 1.19}, "mean_basin_volumes_Å3": {"Ca": 18.6, "Al": 65.3, "Si": 58.1}}, "structure": {"cell": {"a": 5.418, "b": 7.36, "c": 16.936}, "sites": [["Ca", "4g", 0, 0.2518, 0], ["Ca", "4i", 0, 0, 0.1972], ["Ca", "8l", 0, 0.2367, 0.3657], ["Al", "4j", 0.5, 0, 0.3187], ["Si", "2b", 0, 0.5, 0.5]], "relaxed_in": "r²SCAN", "starting_structure": "a calculated one from the Alexandria database"}, "ground_state": {"method": "r²SCAN", "program": "our DFT code", "energy_above_hull_meV_per_atom": 82, "magnetic_order": "ferromagnetic", "kind_of_order_is_decided_in_this_method": false}, "notes_on_the_results": {"notes": ["The remaining notes are on the crystal's structure and ground state.", "The magnetic order is undecided, since a rougher run with opposed spins, which are slight within the atomic spheres, ended near or below parallel spins and wasn't followed up. DFT often gives a metal weak moments that the real one lacks, so this one's may not be real."]}, "run_times": {"this_property": ["Our DFT code, r²SCAN single point with Bader charges (11 atoms, 243 k-points, spin-polarised): 31 s on 16 vCPUs (AMD EPYC)."]}}